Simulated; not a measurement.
{"formula": "RbLuSe2", "space_group": "P6_3/mmc", "property": "electric field gradients and quadrupole couplings", "method": {"name": "r²SCAN+rVV10", "program": "dft", "known_error": "In our tests on 74 crystals, 83 quadrupole couplings of various elements lay typically 10% from the measured ones, and within 25% four times in five, though small ones can be far off."}, "notes": ["The gradients are for atoms at rest. Vzz is the tensor's principal value of largest size. A coupling is the size of eQVzz/h, for the isotope's tabulated quadrupole moment Q (Stone, IAEA, INDC(NDS)-0833, 2021).", "Spin–orbit coupling is left out, which can move the gradients at and beside Lu. In our tests it moved some heavy elements' by next to nothing, and Bi's in Bi₂Se₃ by over half.", "The remaining notes are on the crystal's structure and ground state.", "The gap in r²SCAN+rVV10 is typically 20 to 30% too narrow, by our tests."], "structure": {"cell": {"a": 4.109, "c": 15.779}, "sites": [["Rb", "2c", "1/3", "2/3", 0.25], ["Lu", "2a", 0, 0, 0], ["Se", "4f", "1/3", "2/3", 0.5971]], "relaxed_in": "r²SCAN+rVV10", "starting_structure": "a calculated one from the Alexandria database"}, "values": {"sites": {"Rb": {"Vzz_1e21_V_per_m2": -6.68, "asymmetry": 0.0, "Vzz_axis": "along c", "isotope": "87Rb", "quadrupole_coupling_size_MHz": 21.6, "highest_NQR_line_MHz": 10.8}, "Lu": {"Vzz_1e21_V_per_m2": 2.35, "asymmetry": 0.0, "isotope": "175Lu", "quadrupole_coupling_size_MHz": 198, "highest_NQR_line_MHz": 42.5}, "Se": {"Vzz_1e21_V_per_m2": -0.73, "asymmetry": 0.0}}}, "ground_state": {"method": "r²SCAN+rVV10", "program": "dft", "energy_above_hull_meV_per_atom": 0, "magnetic_order": "none"}, "run_times": {"this_property": ["r²SCAN+rVV10 single point with electric field gradients (8 atoms, 243 k-points): 30 s on 4 vCPUs (Intel Xeon)."]}}